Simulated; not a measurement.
{"formula": "PbAlO(BO3)", "space_group": "Pnma", "property": "the elastic constants, and the bulk, shear and Young's moduli, in a hybrid", "method": {"name": "small strains in a hybrid, starting from the crystal as relaxed in r²SCANh", "program": "dft", "run_in": "r²SCANh", "as_run": ["The DFT code strained the relaxed crystal in r²SCANh. Its stresses are corrected for a coarse k-mesh by runs of r²SCAN."], "by_quantity": ["bulk modulus: r²SCANh, Hill's mean"], "in_general": "The crystal is strained slightly along each independent direction, in the hybrid that relaxed it and its own magnetic order. Each cell's atoms are relaxed on a coarse k-mesh, and r²SCAN's change of stress on a fine one corrects for that, except in a magnetic or correlated insulator, or where a strain nearly closes r²SCAN's gap. The moduli are Hill's means at 0 K. The DFT code relaxes the crystal and each strained cell's atoms, and gives the stresses. Our own scripts combine them and fit the constants."}, "notes": ["The DFT code strained the relaxed crystal in r²SCANh. Its stresses are corrected for a coarse k-mesh by runs of r²SCAN."], "caution": "Some of these results are doubtful; see the notes after them.", "structure": {"cell": {"a": 7.039, "b": 5.729, "c": 8.006}, "sites": [["Pb", "4c", 0.0714, 0.25, 0.3621], ["Al", "4a", 0, 0, 0], ["B", "4c", 0.2705, 0.25, 0.7569], ["O", "4c", 0.163, 0.25, 0.8999], ["O", "4c", 0.4027, 0.25, 0.3881], ["O", "8d", 0.1728, 0.5436, 0.1843]], "relaxed_in": "r²SCANh", "starting_structure": "a measured one from the Crystallography Open Database"}, "values": {"bulk_modulus_in_GPa": 90, "shear_modulus_in_GPa": 55, "Young's_modulus_in_GPa": 138}, "notes_on_the_results": {"notes": ["Elastic constants in GPa (atoms relaxed under strains of about 1%, x along a and y in the plane of a and b): C₁₁ = 91.3, C₁₂ = 39.3, C₁₃ = 85.6, C₂₂ = 249, C₂₃ = 72.1, C₃₃ = 153, C₄₄ = 94.7, C₅₅ = 80.8, C₆₆ = 63.9.", "A polycrystal, by Hill's mean: bulk modulus 89.7 GPa, shear modulus 55.5 GPa, Young's modulus 138 GPa, Poisson's ratio 0.24. The crystal is so anisotropic that the mean is only a rough guide, since Reuss's and Voigt's bounds put the shear modulus between 43.3 and 67.6 GPa.", "Held at r²SCANh's lattice and not its own, and with its atoms relaxed, r²SCAN gives a bulk modulus of 89.8 GPa and a shear modulus of 53.9 GPa."]}, "run_times": {"this_calculation": ["r²SCAN relaxation in a fixed cell for the elastic constants, 7 runs (28 atoms, 72 k-points): from 17 s to 27 s (both of those: 5 steps) on 16 vCPUs, summing to 2.6 min.", "r²SCANh relaxation in a fixed cell for the elastic constants, 6 runs (28 atoms, 12 k-points): from 16 s (3 steps) to 37 s (4 steps) on 16 vCPUs, summing to 2.5 min.", "r²SCAN single point for the elastic constants, 6 runs (28 atoms, 12 k-points): 9 to 11 s each on 4 vCPUs (AMD EPYC), summing to 60 s.", "r²SCAN single point for the elastic constants, 6 runs (28 atoms, 72 k-points): 5 to 13 s each on 16 vCPUs, summing to 57 s.", "Together these used 1.7 vCPU-hours."]}}